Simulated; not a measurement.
{"formula": "Ta3Ni2Si", "space_group": "Fd-3m", "property": "vacancy", "of": {"defect": "Ni vacancy", "charge": 0}, "method": {"name": "r²SCAN supercell, relaxed in a fixed cell", "program": "dft", "known_error": "In 25 pure metals the vacancy's energy was 0.3 eV from the measured one on average and up to 1.1 eV off; no alloy or metallic compound was checked, and of magnetic compounds only two oxides, whose O vacancies were 0.3 and 0.9 eV too high."}, "notes": ["It is in a supercell of 96 atoms that repeats every 11.1 Å.", "In the compound the chemical potential of Ni is at most its element's, and wherever it is lower, the vacancy costs less by as much.", "The values leave out spin–orbit coupling."], "structure": {"origin_choice": 2, "cell": {"a": 11.115}, "sites": [["Ta", "48f", 0.4222, 0.125, 0.125], ["Ni", "32e", 0.2074, 0.2074, 0.2074], ["Si", "16c", 0, 0, 0]], "relaxed_in": "r²SCAN", "starting_structure": "a calculated one from the Materials Project"}, "values": {"formation_energy_with_its_atom_put_in_its_element_eV": 2.34, "the_same_with_no_atom_moved_eV": 2.58, "element_as": "ferromagnetic fcc Ni (space group Fm-3m)", "change_of_net_moment_muB": 0.0}, "ground_state": {"method": "r²SCAN", "program": "dft", "energy_above_hull_meV_per_atom": 84, "magnetic_order": "none"}, "notes_on_the_results": {"notes": ["Relaxing moves the nearest atoms: 3 Si by 0.07 Å inwards; 3 Ni by under 0.01 Å; 6 Ta by between 0.10 Å inwards and 0.02 Å outwards.", "A learned potential (PET-OMat) gave DFT its first guess, and found no other low minimum by pushing the atoms around this vacancy."]}, "run_times": {"this_property": ["The learned potential PET-OMat, relaxations of a supercell with a vacancy (95 atoms, 1 defect position): 49 s on 16 vCPUs (AMD EPYC).", "r²SCAN relaxation in a fixed cell, 2 runs (3×3×3 k-mesh): 1.8 min (96 atoms, 4 steps) and 3.8 min (95 atoms, 5 steps) on 16 vCPUs (Intel Xeon).", "r²SCAN single point, 5 runs: from 14 s (24 atoms, 432 k-points) to 6.5 min (95 atoms, 3×3×3 k-mesh, spin-polarised) on 16 vCPUs, summing to 15 min.", "r²SCAN single point (24 atoms, 108 k-points): 23 s on 4 vCPUs (Intel Xeon).", "Together these used 5.8 vCPU-hours.", "Its runs, timed or not, include those on the perfect crystal, but not any shared ones behind its element's energy."]}}